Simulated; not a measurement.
{"formula": "BaCa2LaRu", "space_group": "P4/mmm", "property": "magnetic ground state among collinear orders", "method": {"name": "r²SCAN", "program": "dft", "known_error": "On metals with no moment on V to Ni or in an f shell in our tests, it told rightly whether a magnet has a net moment or is an antiferromagnet in 4 of 7, gave moments to 7 of 18 that have no magnetic order, and made weak magnets' moments several times too large. Its competing phases and elements may have used any of our builds. Put on one zero, their energies agreed within 0.13 meV per atom in nine of ten, but about one magnetic run in fifty ended in another state."}, "notes": ["The moments are spins alone, and a site's is that within a sphere whose radius is about 0.4 of its atom's shortest bond.", "r²SCAN can give a metal moments that are too large, or that the real one lacks, and can choose the wrong order."], "caution": "Some of these results are doubtful; see the notes after them.", "values": {"magnetic_order": "ferromagnetic", "kind_of_order_is_decided_in_this_method": false, "net_moment_μB_per_formula_unit": 1.08, "magnetisation_T": 0.067, "site_moments_μB": {"Ba": 0.19, "Ru": 0.19}, "spin_polarisation_at_fermi_level_percent": -27, "list_of_orders": [{"order": "parallel spins", "energy_meV_per_magnetic_atom": 0}, {"order": "spins opposed in 1/4 of the Ru–Ru pairs at 5.99 Å", "energy_meV_per_magnetic_atom": 4.0}, {"order": "no moments", "energy_meV_per_magnetic_atom": 47}]}, "structure": {"cell": {"a": 5.984, "c": 5.214}, "sites": [["Ba", "1a", 0, 0, 0], ["Ca", "2e", 0, 0.5, 0.5], ["La", "1c", 0.5, 0.5, 0], ["Ru", "1d", 0.5, 0.5, 0.5]], "relaxed_in": "r²SCAN", "starting_structure": "a calculated one from the Alexandria database"}, "ground_state": {"method": "r²SCAN", "program": "dft", "energy_above_hull_meV_per_atom": 72}, "notes_on_the_results": {"notes": ["By their coarse meshes of k-points, the list's energies can be several meV off.", "The polarisation is averaged over about 0.1 eV, and is negative since it favours the minority spin.", "The magnetic order is undecided, since the lowest states are too close to rank with confidence. The values are for one of them.", "This is the lowest state found from eight collinear starts. The list's distances and energies, per Ru, are from rougher runs with fewer k-points, on the structure relaxed from parallel spins. Most of the moment lies outside the spheres of the atoms that count as magnetic, so these energies aren't couplings between those atoms' spins."]}}